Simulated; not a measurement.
{"formula": "HfPdCu2", "space_group": "Pmmn", "property": "optical response and colour of a metal", "method": {"name": "r²SCAN", "program": "dft", "known_error": "In our tests on 21 metals, its reflectance near 633 nm missed the measured one by 4 percentage points in the median, but by 19 to 28 in copper, TiN and AuAl₂, and in an earlier test by 38 in VN."}, "notes": ["The spectrum is that of independent particles, without local fields or spin–orbit coupling. The free electrons' damping isn't calculated, but taken as 0.1 eV. The transitions between bands are smeared by 0.1 eV, and their lifetimes, which would smooth peaks and dips, are left out.", "A reflectance is a flat surface's at normal incidence, and the colour is that of its mirror reflection in daylight. They and ε are means over polarisations. The film is free-standing and has that mean ε, and the sunlight is AM1.5G. The sphere is far smaller than the wavelength, and a value for a range is a mean over photon energy.", "r²SCAN puts the filled d bands of Cu too high, so any transitions from them begin too low, in a true metal by some tenths of an eV.", "The lowest plasmon is taken as the first energy at which ε₁ rises through zero with an ε₂ under 2, or under 5 if that zero is sharp. The strongest peak of energy loss can lie far higher. Over 8 eV ε₁ often grazes zero, so the plasmon can be many eV wide, and another zero could have counted. Its energy hasn't been tested against measurement."], "values": {"unscreened_plasma_energy_of_free_electrons_eV": 4.26, "least_unscreened_plasma_energy_over_polarisations_eV": 3.6, "polarisation_of_plasmon_and_onset": "along b", "lowest_plasmon_eV": 13.81, "interband_onset_eV": null, "reflectance_percent": {"450 nm": 48, "550 nm": 48, "633 nm": 48, "650 nm": 48}, "permittivity_at_633_nm": {"ε1": 5.9, "ε2": 16}, "interband_ε2": {"0.5 eV": 63, "0.75 eV": 35, "1 eV": 26, "1.25 eV": 17, "1.5 eV": 14, "2 eV": 16, "3 eV": 18, "5 eV": 11}, "colour_CIELAB": {"L*": 75, "a*": 0, "b*": 0, "C*": 1}, "sunlight_absorbed_by_an_opaque_piece_percent": 46, "daylight_through_a_10_nm_film_percent": 28, "width_of_hyperbolic_range_eV": 0.0, "absorption_of_a_small_sphere_in_water_um2_per_um3": {"400 to 700 nm": 12, "700 to 1350 nm": 7.2}, "mean_interband_ε2_from_800_to_2500_nm": 28}, "structure": {"origin_choice": 2, "cell": {"a": 4.556, "b": 5.402, "c": 4.757}, "sites": [["Hf", "2a", 0.25, 0.25, 0.1481], ["Pd", "2b", 0.25, 0.75, 0.1682], ["Cu", "4e", 0.25, 0.5062, 0.648]], "relaxed_in": "r²SCAN", "starting_structure": "a calculated one, made by putting other elements into a structure from the Materials Project or the Crystallography Open Database and relaxing it with the learned potential PET-OMat"}, "ground_state": {"method": "r²SCAN", "program": "dft", "energy_above_hull_meV_per_atom": 51, "magnetic_order": "none"}, "notes_on_the_results": {"notes": ["The free electrons' plasma energy is 4.26 eV (3.8 along a, 5.2 along b and 3.6 along c). The plasmon is given for light polarised along b, where the crystal conducts best. That polarisation's ε₁ first rises through zero at 2.71 eV, but with an ε₂ of 11 that is too damped to count as a plasmon. The lowest zero that is sharp, or has little loss, is the plasmon at 13.81 eV.", "Up to 8 eV, the mean ε₂ of the transitions between bands has local peaks of 18 at 2.9 eV and 12 at 4.5 eV. For light polarised along b, the ε₂ of the transitions between bands is already over 1 at 0.3 eV, the lowest energy that is looked at, so no onset is given. A clear window, in which it stays under 1 just above the plasmon, is looked for only where the plasmon lies under 5 eV.", "At 633 nm, by axis, ε is 7.9 + 11i along a, −5.8 + 19i along b and 16 + 18i along c. Depending on the polarisation, it reflects 38% along a, 59% along b and 47% along c, a contrast of 22 points by the unrounded values.", "Between 0.5 and 5 eV, a small sphere of it in water absorbs with its most prominent peak at 3.96 eV, where its cross-section for each volume is 39 μm² per μm³ and ε is −0.91 + 9.4i for the polarisation that absorbs most. The sphere's plasmon needs ε₁ near −3.5 and a small ε₂.", "From 1.35 eV to 2.70 eV, ε₁ is negative for one polarisation and positive for another, and that is the widest of several such stretches. But to count as hyperbolic it has to be larger in size than ε₂ in both, and no such range is 0.05 eV wide. Within that stretch it comes nearest at 2.16 eV, where ε is 9.6 + 10i along a, −5.9 + 16i along b and 14 + 19i along c."]}, "run_times": {"this_property": ["r²SCAN single point with independent-particle optics (8 atoms, 504 k-points, 252-point k-mesh for the optics, 141 bands, k·p interpolation between the k-points): 1.8 min on 4 vCPUs (AMD EPYC)."]}}